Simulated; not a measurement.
{"formula": "SrAt3", "space_group": "P2_1/m", "property": "electric field gradients and quadrupole couplings", "method": {"name": "r²SCAN+rVV10", "program": "dft", "known_error": "In our tests on 74 crystals, 83 quadrupole couplings of various elements lay typically 10% from the measured ones, and within 25% four times in five, though small ones can be far off."}, "notes": ["The gradients are for atoms at rest. Vzz is the tensor's principal value of largest size. A coupling is the size of eQVzz/h, for the isotope's tabulated quadrupole moment Q (Stone, IAEA, INDC(NDS)-0833, 2021). A site's number counts its element's sites in the structure's order.", "Spin–orbit coupling is left out, which can move the gradients at and beside At. In our tests it moved some heavy elements' by next to nothing, and Bi's in Bi₂Se₃ by over half.", "We haven't compared a gradient at At1, At2 and At3 with measurement, so the known error doesn't cover it.", "The remaining notes are on the crystal's structure and ground state.", "Nearly all the compounds of At from which the hull is built are copies of like elements' compounds, so a missing competing phase is likelier than usual.", "Spin–orbit coupling, left out unless a result names it, is strong in At. In our r²SCAN tests it raised four astatides' formation energies by 0.2 eV per At atom, lowered KAtF₄'s by as much, and narrowed the astatides' gaps by up to 0.9 eV."], "caution": "Some of these results are doubtful; see the notes after them.", "structure": {"cell": {"a": 6.683, "b": 4.718, "c": 11.078, "beta": 98.68}, "sites": [["Sr", "2e", 0.2077, 0.25, 0.3299], ["At", "2e", 0.0879, 0.25, 0.8479], ["At", "2e", 0.586, 0.25, 0.8485], ["At", "2e", 0.7365, 0.25, 0.4459]], "relaxed_in": "r²SCAN+rVV10", "starting_structure": "a guess, made by putting other elements into another crystal's structure, with its cell estimated from like compounds, by learned potentials and a fit to DFT's volumes"}, "values": {"sites": {"Sr": {"Vzz_1e21_V_per_m2": 1.12, "asymmetry": 0.94, "Vzz_axis": "along a", "isotope": "87Sr", "quadrupole_coupling_size_MHz": 8.27, "highest_NQR_line_MHz": 1.27}, "At1": {"Vzz_1e21_V_per_m2": 138, "asymmetry": 0.09}, "At2": {"Vzz_1e21_V_per_m2": 137, "asymmetry": 0.1}, "At3": {"Vzz_1e21_V_per_m2": -10.9, "asymmetry": 0.12}}}, "ground_state": {"method": "r²SCAN+rVV10", "program": "dft", "energy_above_hull_meV_per_atom": 0, "magnetic_order": "none"}, "notes_on_the_results": {"notes": ["At At1, At2 and At3, a coarser mesh of k-points may change the gradient by up to a quarter, or by 0.04 × 10²¹ V/m² where it is small.", "Where the asymmetry is near 1, Vzz's sign and axis say little.", "The remaining notes are on the crystal's structure and ground state.", "Spin–orbit coupling takes the ground state's density of states at the Fermi level from 0.11 to 0.13 per eV per atom."]}, "run_times": {"this_property": ["r²SCAN+rVV10 single point with electric field gradients, 2 runs (8 atoms): 44 s (560 k-points) and 90 s (1,170 k-points) on 16 vCPUs (Intel Xeon)."]}}